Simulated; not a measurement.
{"formula": "Rb2CuVS4", "space_group": "Fddd", "property": "relaxed structure and ground state", "method": {"name": "vdW-DF-cx", "program": "VASP 6.6.1", "in_general": "The crystal is relaxed with density functional theory in VASP, a plane-wave PAW code, using vdW-DF-cx, a nonlocal van der Waals functional, with spin. DFT starts from a learned potential's guess (PET-MAD or PET-OMat) where that lies near the starting structure, and from the starting structure too where the guess goes far. A few collinear magnetic orders are tried wherever a moment survives, and the relaxation keeps the starting symmetry unless such an order lowers it. All this is at 0 K, for perfectly ordered crystals, without zero-point energy, spin–orbit coupling or a Hubbard U. VASP gives the energies, forces and stresses, and our own optimiser moves the atoms and the cell, with the stress corrected for the finite cutoff."}, "values": {"volume_Å3_per_atom": 25.79, "density_g_per_cm3": 3.33, "formation_energy_eV_per_atom": -1.08, "band_gap_eV": 1.27, "least_direct_gap_eV": 1.56, "magnetic_order": "none"}, "structure": {"origin_choice": 2, "cell": {"a": 5.395, "b": 13.188, "c": 23.197}, "sites": [["Rb", "16g", 0.125, 0.125, 0.4463], ["Cu", "8a", 0.125, 0.125, 0.125], ["V", "8b", 0.125, 0.125, 0.625], ["S", "32h", 0.1072, 0.2797, 0.9288]], "relaxed_in": "vdW-DF-cx", "starting_structure": "a measured one from the Crystallography Open Database", "before_relaxation": {"space_group": "Fddd", "origin_choice": 2, "cell": {"a": 5.448, "b": 13.31, "c": 23.431}, "sites": [["Rb", "16g", 0.125, 0.125, 0.4469], ["Cu", "8a", 0.125, 0.125, 0.125], ["V", "8b", 0.125, 0.125, 0.625], ["S", "32h", 0.105, 0.2802, 0.9284]]}}, "measured": ["Measured at 293 K: a = 5.448 Å, b = 13.310 Å and c = 23.431 Å (Rumpf et al., European Journal of Solid State and Inorganic Chemistry 34, 1187, 1997; COD 4030899). The relaxed volume is 2.9% smaller. In the measured cell, the relaxed fractional coordinates put every atom within 0.02 Å of its measured place."], "notes_on_the_results": {"notes": ["Relaxed Rb₂CuVS₄: space group Fddd, 16 atoms in the primitive cell, 25.79 Å³ per atom, 3.33 g/cm³", "Neighbours: Rb has 8 S at 3.33 to 3.55 Å. Cu has 4 S at 2.29 Å and 2 V at 2.70 Å [CuS₄ tetrahedron, angles 102 to 114°]. V has 4 S at 2.17 Å and 2 Cu at 2.70 Å [VS₄ tetrahedron]. S has 1 V at 2.17 Å, 1 Cu at 2.29 Å (V–S–Cu 74°) and 4 Rb at 3.33 to 3.55 Å. The shortest Rb–Cu distance is 3.93 Å and Rb–V 3.93 Å.", "Formation energy: −1.080 eV per atom, from bcc Rb (space group Im-3m), fcc Cu (space group Fm-3m), bcc V (space group Im-3m) and orthorhombic S₈ (space group Fddd).", "Magnetism: no moments survive from a start with parallel spins.", "Band gap (vdW-DF-cx): 1.27 eV, indirect, from a point near k = (0.51, 0, 0.28) to a point near k = (0, 0, 0.67). The least direct gap is 1.56 eV, at a point near k = (0.44, 0, 0). Here k is in the reciprocal axes of the conventional cell."]}, "run_times": {"this_calculation": ["VASP, vdW-DF-cx single point, 2 runs (16 atoms): 3.1 min (15 k-points, spin-polarised, light settings) and 3.8 min (81 k-points) on 32 vCPUs.", "The learned potential PET-OMat, finite-difference Hessian to precondition DFT's relaxation (16 atoms): 10 s on 4 vCPUs (AMD EPYC).", "VASP, vdW-DF-cx relaxation (16 atoms, 15 k-points, 4 steps): 2.4 min on 32 vCPUs (AMD EPYC).", "VASP, vdW-DF-cx single point with band energies (16 atoms, 20 k-points, bands at 79 k-points): 4.7 min on 32 vCPUs (AMD EPYC).", "Together these used 7.4 vCPU-hours."]}}